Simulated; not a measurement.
{"formula": "AgC3O2N4H3", "space_group": "P-1", "property": "effective masses", "method": {"name": "r²SCAN+rVV10 without spin–orbit coupling or phonons, as the bare bands' conductivity masses, averaged over each edge's carriers at 300 K", "program": "The DFT code and BoltzTraP2 26.3.1"}, "notes": ["A carrier's mass is the harmonic mean over directions.", "The distance to the next band is the least at one k-point, among the states within 0.1 eV of the edge.", "Values are capped at 50 mₑ. A heavier mass is only rough, and the interpolation's noise can make it far too light.", "Coordinates of k are in the reciprocal axes of the conventional cell.", "The remaining notes are on the crystal's structure and ground state.", "r²SCAN+rVV10 puts Cu's and Ag's filled d levels too high, so such a compound's gap is typically 0.6 to 1.1 eV too narrow, and can close."], "caution": "Some of these results are doubtful; see the notes after them.", "values": {"electron_mass_mₑ": 3.2, "electron_masses_by_direction_mₑ": {"at 19° from the normal to the ab plane": 1.9, "at 18° from b": 4.8, "at 29° from a": 5.3}, "electron_mass_within_layers_mₑ": 3.0, "electron_density_of_states_mass_mₑ": 3.5, "effective_density_of_conduction_states_at_300_K_per_cm3": 1.7e+20, "conduction_bottom_at": "zone-boundary point k = (0.5, 0, 0)", "distance_to_the_next_conduction_band_eV": 0.26, "hole_mass_mₑ": 16, "hole_masses_by_direction_mₑ": {"at 19° from [011]": 7.6, "at 6° from [101]": 19, "at 27° from [110]": "over 50"}, "hole_mass_within_layers_mₑ": 12, "hole_density_of_states_mass_mₑ": 18, "effective_density_of_valence_states_at_300_K_per_cm3": 1.9e+21, "valence_top_at": "zone-boundary point k = (0.5, 0, −0.5)", "distance_to_the_next_valence_band_eV": 0.35}, "structure": {"cell": {"a": 4.994, "b": 7.522, "c": 8.178, "alpha": 110.29, "beta": 100.75, "gamma": 105.26}, "sites": [["Ag", "2i", 0.1118, 0.3371, 0.4572], ["C", "2i", 0.2789, 0.7467, 0.2771], ["C", "2i", 0.3337, 0.6672, 0.8555], ["C", "2i", 0.4525, 0.2267, 0.9501], ["O", "2i", 0.1105, 0.7125, 0.8286], ["O", "2i", 0.4091, 0.5454, 0.7408], ["N", "2i", 0.1611, 0.8622, 0.3782], ["N", "2i", 0.2213, 1.031, 0.3455], ["N", "2i", 0.3675, 1.0204, 0.2302], ["N", "2i", 0.408, 0.8433, 0.1869], ["H", "2i", 0.2782, 0.5991, 0.2662], ["H", "2i", 0.284, 0.0951, 0.9428], ["H", "2i", 0.351, 0.3264, 0.9171]], "relaxed_in": "r²SCAN+rVV10", "starting_structure": "a measured one from the Crystallography Open Database"}, "ground_state": {"method": "r²SCAN+rVV10", "program": "dft", "energy_above_hull_meV_per_atom": 324, "magnetic_order": "none"}, "notes_on_the_results": {"notes": ["Holes, whose edge lies at the zone-boundary point k = (0.5, 0, −0.5): 7.58 mₑ at 19° from [011], 19.3 at 6° from [101] and 110 at 27° from [110], with a harmonic mean of 15.6. Within the layers the mass runs from 7.63 mₑ at 17° from [011] to 28.1 at 12° from [01−1], with a harmonic mean of 12.0. Their density-of-states mass, with all bands and valleys, is 17.7 mₑ. At the edge's own wavevector, the next band lies 0.56 eV lower. Among the states within 0.1 eV of the edge, that vertical distance falls to about 0.35 eV."], "on_the_method": {"known_error": "We have no test on bands as narrow as its electrons' and holes', whose masses depend strongly on the functional, and whose real carriers often hop as small polarons."}}, "run_times": {"this_property": ["r²SCAN+rVV10 single point with band energies, 4 runs (26 atoms, 45 k-points): from 14 s (bands at 122 k-points) to 18 s (bands at 320 k-points) on 16 vCPUs (AMD EPYC), summing to 64 s.", "BoltzTraP2, band interpolation and Boltzmann transport (26 atoms, 5 bands, 389 irreducible k-points): 4 s on 4 vCPUs (Intel Xeon).", "Together these used 17 vCPU-minutes."]}}